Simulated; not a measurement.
{"formula": "RbBr", "space_group": "Pm-3m", "property": "spin–orbit splittings at the band edges", "method": {"name": "r²SCAN with spin–orbit coupling", "program": "dft", "known_error": "In our tests on 11 semiconductors with no atom heavier than tellurium, r²SCAN's split-off energies were typically 5% under the measured ones (in Carrier and Wei, arXiv:cond-mat/0403409), while its gaps are usually too narrow, and its spin splittings have had only one test against measurement (Sakano et al., arXiv:1205.3005)."}, "notes": ["The bands, and so the gap, were made self-consistent with spin–orbit coupling, with no atom moved.", "The crystal has an inversion, which with time reversal keeps every level twofold, so no band's spins are split.", "The remaining notes are on the crystal's structure and ground state.", "The gap of a halide in r²SCAN+rVV10 is typically 25 to 35% too narrow, by our tests."], "structure": {"cell": {"a": 4.076}, "sites": [["Rb", "1a", 0, 0, 0], ["Br", "1b", 0.5, 0.5, 0.5]], "relaxed_in": "r²SCAN+rVV10", "starting_structure": "a calculated one from the Materials Project"}, "values": {"r²SCAN_gap_without_the_coupling_eV": 4.97, "r²SCAN_gap_with_the_coupling_eV": 4.94, "valence_top_at": "M", "conduction_bottom_at": "Γ", "valence_spin_splitting_meV": 0, "valence_spin_splitting_coefficient_α_eV_Å": 0, "conduction_spin_splitting_meV": 0, "conduction_spin_splitting_coefficient_α_eV_Å": 0}, "measured": ["Measured on RbBr (rocksalt, Fm-3m): band gap 7.4 eV.", "Measured on RbBr (Fm-3m): band gap 7.7 eV (single crystal)."], "ground_state": {"method": "r²SCAN+rVV10", "program": "dft", "energy_above_hull_meV_per_atom": 0, "magnetic_order": "none"}, "notes_on_the_results": {"notes": ["Without the coupling, neither edge is a threefold level that lies clear of the other bands, so no split-off energy is given."]}, "run_times": {"this_property": ["r²SCAN single point, 2 runs (2 atoms): 3 s (128 k-points) and 4 s (9×9×9 k-mesh) on 4 vCPUs (AMD EPYC).", "r²SCAN single point with band energies, 2 runs (2 atoms, 128 k-points): 4 s (bands at 12 k-points) and 5 s (bands at 49 k-points) on 4 vCPUs (AMD EPYC).", "r²SCAN+SOC single point with band energies (2 atoms, 128 k-points, with a search for the band edges over many further k-points): 6 s on 4 vCPUs (AMD EPYC).", "Together these used 88 vCPU-seconds."]}}